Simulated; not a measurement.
{"formula": "HfAl2Ge", "space_group": "I4/mmm", "property": "Bader charges", "method": {"name": "r²SCAN, with Bader's analysis of the density", "program": "our DFT code", "known_error": "In our tests on over 100 crystals, our DFT code's and VASP's mean charges of an element differed by 0.01 e in the median, and by about 0.3 e at most, in perchlorates, where our DFT code's match a calculation with all the electrons."}, "notes": ["A Bader charge is not an oxidation state: in a salt it's usually smaller, and in an alloy it also counts how the atoms share the space.", "Our own script averages the atoms' charges, and gives any maximum of the density on a bond between two like atoms of a non-metal or metalloid to those atoms.", "Electrons between the atoms, as in an electride, count as an atom's unless the density has a maximum there.", "The values leave out spin–orbit coupling."], "values": {"mean_charges_e": {"Hf": 1.04, "Al": 0.1, "Ge": -1.24}, "mean_basin_volumes_Å3": {"Hf": 15.6, "Al": 15.4, "Ge": 21.2}}, "structure": {"cell": {"a": 3.862, "c": 9.057}, "sites": [["Hf", "2a", 0, 0, 0], ["Al", "4d", 0, 0.5, 0.25], ["Ge", "2b", 0, 0, 0.5]], "relaxed_in": "r²SCAN", "starting_structure": "a calculated one from the Alexandria database"}, "ground_state": {"method": "r²SCAN", "program": "our DFT code", "energy_above_hull_meV_per_atom": 33, "magnetic_order": "none"}, "run_times": {"this_property": ["Our DFT code, r²SCAN single point with Bader charges (4 atoms, 3,200 k-points): 18 s on 4 vCPUs (AMD EPYC)."]}}